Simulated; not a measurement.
{"formula": "BaPd2Sn", "space_group": "Pmmn", "property": "electric field gradients and quadrupole couplings", "method": {"name": "r²SCAN", "program": "our DFT code", "known_error": "In our tests on 74 crystals, 83 quadrupole couplings of various elements lay typically 10% from the measured ones, and within 25% four times in five, though small ones can be far off."}, "notes": ["The gradients are for atoms at rest. Vzz is the tensor's principal value of largest size. A coupling is the size of eQVzz/h, for the isotope's tabulated quadrupole moment Q (Stone, IAEA, INDC(NDS)-0833, 2021).", "Spin–orbit coupling is left out, which can move the gradients at and beside Sn. In our tests it moved some heavy elements' by next to nothing, and Bi's in Bi₂Se₃ by over half.", "The gradient at Pd is what is left of large parts that cancel. In our repeats of gradients over 0.3 × 10²¹ V/m² that passed our other checks, our DFT code's and VASP's sizes differed by over a quarter at 3 of 36 sites of Pd and 12 of 55 of Pt."], "caution": "Some of these results are doubtful; see the notes after them.", "values": {"sites": {"Ba": {"Vzz_1e21_V_per_m2": -12.5, "asymmetry": 0.03, "Vzz_axis": "along c", "isotope": "137Ba", "quadrupole_coupling_size_MHz": 71.3, "highest_NQR_line_MHz": 35.7}, "Pd": {"Vzz_1e21_V_per_m2": 11.2, "asymmetry": 0.02, "isotope": "105Pd", "quadrupole_coupling_size_MHz": 179, "highest_NQR_line_MHz": 53.6}, "Sn": {"Vzz_1e21_V_per_m2": 7.77, "asymmetry": 0.67}}}, "structure": {"origin_choice": 2, "cell": {"a": 4.673, "b": 7.26, "c": 6.122}, "sites": [["Ba", "2a", 0.25, 0.25, 0.1408], ["Pd", "4e", 0.25, 0.057, 0.616], ["Sn", "2b", 0.25, 0.75, 0.3644]], "relaxed_in": "r²SCAN", "starting_structure": "a calculated one from the Alexandria database"}, "ground_state": {"method": "r²SCAN", "program": "our DFT code", "energy_above_hull_meV_per_atom": 0, "magnetic_order": "none"}, "notes_on_the_results": {"notes": ["At Pd and Sn, a coarser mesh of k-points may change the gradient by up to a quarter, or by 0.04 × 10²¹ V/m² where it is small."]}, "run_times": {"this_property": ["Our DFT code, r²SCAN single point with electric field gradients, 2 runs (8 atoms): 19 s (924 k-points) and 27 s (1,872 k-points) on 16 vCPUs (AMD EPYC)."]}}